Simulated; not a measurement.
{"formula": "RbLaW2O8", "space_group": "C2/m", "property": "point defect", "of": {"defect": "Mg on La's site"}, "method": {"name": "r²SCAN supercell at one k-point, searched from several starting structures in PBEsol, relaxed in VASP, given its energies by single points in our DFT code, corrected for its size, and set against HSE06's band edges", "program": "VASP 6.6.1 for the supercells' structures, with our DFT code for their energies, our DFT code for the band edges and the permittivity, and pydefect 0.10.1 for the correction", "known_error": "Twenty-four acceptors' levels were 0.26 eV from measured ones on average, and mostly too deep; formation energies were 0.5 eV off for Schottky and Frenkel pairs, nearly all in halides, and a like calculation of neutral oxygen vacancies was 0.8 eV off. All those tests but the oxygen vacancies' had VASP's energies for the supercells, and not our DFT code's. The cells weren't relaxed again in our DFT code, which would usually change the energies only slightly."}, "notes": ["Charges from +3 to −1 were calculated, in a supercell of 96 atoms whose images lie 10.9 Å apart. There, at one mean-value k-point, away from Γ, VASP relaxed 16 defect structures with PBEsol, and then, with r²SCAN, the best at each charge that the defect held. A relaxation stops, often at its first step in the second functional, once it is predicted to gain under 4 meV more in the first or 8 meV in the second, and that gain is counted. One that runs out of steps may have up to 50 meV left. The size correction (after Kumagai and Oba) uses a static permittivity of 12.3 to 14.2 by axis.", "The remaining notes are on the crystal's structure and ground state.", "In a wide-gap oxide of Ti, V, Nb, Ta, Mo or W, the gap in r²SCAN is typically 0 to 15% below the measured edge of absorption, by our tests."], "caution": "Some of these results are doubtful; see the notes after them.", "values": {"host_band_gap_eV": 5.2, "stable_charges": null, "transition_levels": [{"charges": "+3/+2", "above_valence_band_eV": 0.18, "below_conduction_band_eV": 5.02}, {"charges": "+2/+1", "above_valence_band_eV": null, "below_conduction_band_eV": null}, {"charges": "+1/-1", "above_valence_band_eV": null, "below_conduction_band_eV": null}], "formation_energy_with_fermi_level_at_valence_band_top_eV": {"+3": null, "+2": null, "+1": null, "-1": 4.33}, "formation_energy_with_fermi_level_in_mid_gap_eV": 1.74, "growth_for_these_energies": {"favours_the_defect": "most", "chemical_potentials_from_elements_at_0_K_eV": {"Mg": -5.41, "La": -8.96}, "in_equilibrium_with": ["O₂ gas at 1000 K and 1 bar", "solid Rb₂W₂O₇ from the Materials Project", "solid MgWO₄ from the Materials Project"]}, "unpaired_electrons": {"+3": 0, "+2": null, "+1": 0, "-1": 0}}, "structure": {"cell": {"a": 10.39, "b": 10.941, "c": 7.682, "beta": 126.03}, "sites": [["Rb", "4i", 0.1853, 0, 0.5322], ["La", "4g", 0, 0.1973, 0], ["W", "4h", 0, 0.3369, 0.5], ["W", "4i", 0.3024, 0, 0.0672], ["O", "4i", 0.0836, 0, 0.9084], ["O", "4i", 0.4859, 0, 0.6547], ["O", "8j", 0.0438, 0.2389, 0.3571], ["O", "8j", 0.1667, 0.3745, 0.0519], ["O", "8j", 0.2154, 0.3743, 0.7307]], "relaxed_in": "r²SCAN", "starting_structure": "a measured one from the Crystallography Open Database"}, "ground_state": {"method": "r²SCAN", "program": "our DFT code", "energy_above_hull_meV_per_atom": 0, "magnetic_order": "none"}, "notes_on_the_results": {"notes": ["Aligned by the mean electrostatic potential, HSE06's valence-band top lies 0.72 eV below r²SCAN's, and its conduction-band bottom 0.46 eV above r²SCAN's, whose gap is 4.01 eV with the supercell's settings. These values leave out spin–orbit coupling, which narrows the ground state's gap by 0.08 eV. Unless it is said below, a deep level stays put while those edges move, so its depth changes by that edge's shift.", "The formation energies and levels are from single points in our DFT code with r²SCAN, at the same k-point, on the structures that VASP relaxed: the perfect cell's and the defect's at charges of +3, +2, +1 and −1, and also as the trapped hole distorts it. The elements' energies are our DFT code's too, as the chemical potentials are. The structures, the spins, the orbitals that decide which states count and the relaxation that follows a capture are VASP's. So are r²SCAN's own gap and band edges above, and the energy by which the perfect crystal traps a carrier, which therefore compares only roughly with the energies here.", "At a charge of −1, it has 5 O at 1.99 to 2.52 Å, where La had 8 O at 2.47 to 2.57 Å (of which 3 O are now 3.07 to 3.19 Å away), and lies 0.6 Å off the site. At a charge of +2, with one unpaired electron and 88% of the atoms' spin on two O, it has 5 O at 2.03 to 2.22 Å, where La had 8 O at 2.47 to 2.57 Å (of which 3 O are now 2.75 to 3.31 Å away), and lies 0.8 Å off the site, and one O atom has moved 1.9 Å off its site, and two O have formed a bond of 1.35 Å. At a charge of +3, it has 5 O at 2.02 to 2.18 Å, where La had 8 O at 2.47 to 2.57 Å (of which 3 O are now 2.72 to 3.30 Å away), and lies 0.9 Å off the site, and one O atom has moved 1.8 Å towards the defect's site, and two O have formed a bond of 1.35 Å.", "At a charge of +1 it or the atoms near it can rearrange, but the best such structure that was found misses being stable by 0.71 eV where it comes nearest: it has 6 O at 2.06 to 2.60 Å, where La had 8 O at 2.47 to 2.57 Å (of which 2 O are now 2.93 to 3.19 Å away), and lies 0.6 Å off the site, and 4 O atoms have moved 0.6 to 0.8 Å off their sites, and two O have formed a bond of 1.50 Å.", "The following capture's numbers are only for information, and aren't settled, since one of its two states is never stable. At a charge of 0 the defect can capture an electron from the conduction-band bottom, which frees 4.01 eV. The atoms then move, by 3.9 amu^½ Å in mass-weighted distance, and give 1.49 eV to phonons, so the emission peaks at 2.52 eV. Of that relaxation, 0.33 eV is the correction for the cell's size, mostly for the ions' polarisation beyond it. The motion and its forces are only those within the cell. By the forces that set off that motion, the phonons' mean energy is 50 meV, and so the Huang–Rhys factor is 30. That makes the band 0.64 eV wide at half its height in the cold, and 0.74 eV at 300 K. The two states' parabolas cross 1.1 eV up, which is the classical barrier to capture without light. Any error in HSE06's gap passes into these energies. This capture is at the level (0/−1), 1.19 eV above the valence-band top and 4.01 eV below the conduction-band bottom. That isn't among the levels above, since the state at a charge of 0 misses being stable by 0.12 eV where it comes nearest. In that state the hole traps itself. 77% of its orbital is on one O, with 6% on another O nearby. The first O's 2 bonds to W, of 1.91 to 2.14 Å, lengthen by between 0.09 and 0.29 Å, its bond to Mg, of 2.48 Å, shortens by 0.12 Å, and its bond to Rb, of 3.05 Å, lengthens by 0.13 Å. The O moves 0.21 Å relative to those neighbours.", "That near the valence-band top, and at so high a charge, (+3/+2) may not lie in the gap at all, given the error of the correction for the cell's size.", "The closed shell at a charge of +1 came out unstable beside a stable open one, from whose structure it wasn't started. So a lower form or spin of it may have been missed, and its energy and levels aren't settled.", "These numbers aren't settled, and are only for information. With the Fermi level at the valence-band top, the formation energy came out at 2.42 eV at a charge of +1.", "With the Fermi level at the valence-band top, the formation energy is 3.14 eV at a charge of 0. By these runs that charge is never stable.", "O₂ is taken as no richer than at 1000 K and 1 bar, and all else is at 0 K. With the Fermi level less than 0.86 eV below the conduction-band bottom its energy is below zero, so it would form until it had pushed the Fermi level back.", "The level (+3/+2) lies inside r²SCAN's own valence band, and would leave the gap if it moved with that edge to HSE06's. By this method, the last hole at a charge of +3 is bound hardly more deeply, if at all, than one that traps itself in the perfect crystal, which gains 0.74 eV with its self-interaction avoided. So it may belong or pass to the host, and that charge may not be stable. This Mg has no valence electron left to give once the defect's charge is −1, so at +3 the further holes are on the host's atoms. Only the nearest neighbours are listed, so longer bonds may be left out. In such a compound of W, HSE06's gap may be too wide as well as too narrow, and the levels' depths err with it. The edges' error also passes into the formation energies of charged states, and of those with a shallow or localised carrier.", "Another form of this crystal is 2 meV per atom lower, so this one may be unstable to a distortion that this supercell can't hold.", "With two or more holes, this defect may have a lower structure than the search found, since two O atoms can then bond, and not every pair was tried. So the values that this is likeliest to change aren't given, and the others are for the structures that were found.", "At one or more charges, the potentials at the distant atoms, on which the correction for the supercell's size is aligned, disagree among themselves. So that correction is unusually uncertain there, and the values that it's likeliest to spoil aren't given."]}, "run_times": {"this_property": ["Our DFT code, r²SCAN single point (24 atoms, 3×3×3 k-mesh): 12 s on 4 vCPUs (Intel Xeon 6975P-C).", "Our DFT code, HSE06 single point with band energies (24 atoms, 16 k-points, bands at 4 k-points): 57 s on 16 vCPUs (AMD EPYC).", "Our DFT code, r²SCAN single point with band energies (24 atoms, 60 k-points, bands at 4 k-points): 9 s on 16 vCPUs (Intel Xeon).", "Our DFT code, r²SCAN DFPT Γ-point phonons, permittivity and Born charges with their ground state (24 atoms, 3×3×3 k-mesh, further k-points of its own for the field's response): 6 s on one H100 GPU.", "pydefect, finite-size charge corrections, 27 runs: 2 to 6 s each on 4 vCPUs, summing to 77 s.", "Our DFT code, r²SCAN single point, 6 runs (96 atoms, 1 k-point): from 65 s (charged cell) to 2.3 min (spin-polarised, charged cell) on 4 vCPUs (Intel Xeon), summing to 8.6 min.", "Our DFT code, r²SCAN single point with band energies (24 atoms, 60 k-points, bands at 14 k-points): 27 s on 4 vCPUs (Intel Xeon).", "Its runs, timed or not, include those on the perfect crystal, and any on an element, but not those behind its hull of competing phases."]}}